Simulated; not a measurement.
{"material": "amorphous In₉₁Si₉ oxide", "family": "amorphous oxide semiconductors", "design": {"base": "In", "second": "Si", "second_percent": 9, "third": null, "third_percent": 0, "fourth": null, "fourth_percent": 0}, "nominal_atomic_percent": {"In": 35.76, "O": 60.71, "Si": 3.54}, "method": "One cell of this glass, which learned potentials quenched from the melt and DFT then relaxed. One cell's values scatter about the glass's. Springs kept the hot anions from pairing. So fast a quench leaves more disorder than a real glass has, and the composition may really crystallise or unmix. VASP then calculated the cells in r²SCAN+rVV10 at one k-point, without spin. A cell counts as relaxed if no force is over 0.15 eV/Å. A learned potential proposes how the ions follow a strain or a field, and directions in which it slides are pinned. That can leave one cell's modulus a fifth too high. The moduli are Voigt's averages, an upper bound. Neighbours are counted within 1.32 times the cation's usual distance to its three nearest anions, and their means are over the cations. The mean bond length averages each kind of bond's median. The formation energy is from the elements' crystals and molecules, whose runs had their own cutoff and k-meshes, with no correction. The electrons' responses are plain r²SCAN's. ε∞ is from our DFT code, by perturbation theory on a 3×3×3 mesh, with the cells as VASP had relaxed them. The ions' part of κ is VASP's, with Born charges from a finite field at one k-point. The spectrum is VASP's, of independent electrons on a 3×3×3 mesh, with the empty bands raised by HSE06's shift. Tauc's line is fitted where α is 30,000 to 200,000 per cm, and no gap is given where it ends well below the cells' lowest transitions. The index is at 633 nm, from our DFT code's ε∞, with that spectrum's dispersion.", "check_against_measurements": {"summary": "Against measurements on dense films and bulk glasses of oxides and oxynitrides, this method's mean error, and its root-mean-square error in a change, were: density 1% low and 5% (45 cases); Young's modulus 18% low and 21% (29 cases); index 1% high and 3% (34 cases); dielectric constant κ 3% low and 37% (76 cases); Tauc gap 13% low and 23% (31 cases, and 1 with no value). Over amorphous materials of all sorts, they were 1% high and 2% for 50 bond lengths, and 1% high and 13% for 53 coordination numbers. No formation energy or thermal conductivity was compared. Those cases had ε∞ from VASP's finite field at one k-point, so the index and κ with our DFT code's ε∞ haven't been compared with measurements.", "properties": {"density": {"bar": "met", "least_change_taken_as_resolved": "12%"}, "Young's modulus": {"bar": "missed, with an error in a change of 21% (23% among films), against a bar of 11% and 64% for predicting no change", "least_change_taken_as_resolved": "26%"}, "refractive index": {"bar": "missed, with an error in a change of 4.1% among films, against a bar of 3.5% and 19% for predicting no change", "least_change_taken_as_resolved": "7%"}, "dielectric constant κ": {"bar": "missed, with an error in a change of 37% (45% among films), against a bar of 15% and 90% for predicting no change", "least_change_taken_as_resolved": "57%"}, "mean bond length": {"bar": "missed, with an error in a change of 2.7% among films, against a bar of 2% and 22% for predicting no change", "least_change_taken_as_resolved": "4%"}, "mean coordination number": {"bar": "missed, with an error in a change of 13% (15% among films), against a bar of 10% and 69% for predicting no change", "least_change_taken_as_resolved": "17%"}}}, "atoms_in_the_cell": {"In": 36, "O": 60, "Si": 3}, "density_g_per_cm3": 6.684, "youngs_modulus_gpa": 108.897, "mean_coordination": 5.692, "mean_bond_length_angstrom": 2.143, "formation_energy_ev_per_atom": -1.887, "static_dielectric_constant": 16.332, "refractive_index": 2.154, "bulk_modulus_gpa": 111.007, "shear_modulus_gpa": 40.74, "electronic_dielectric_constant": 4.372, "hse06_gap_between_levels_at_gamma_ev": 2.27, "failures": [], "structure_from_the_learned_potential": {"cubic_cell_side_angstrom": 10.893, "positions_angstrom": {"In": [[6.808, 2.383, 9.379], [4.827, 5.429, 4.039], [10.675, 7.532, 4.408], [1.971, 2.303, 9.677], [5.144, 9.872, 3.272], [7.475, 3.555, 6.307], [7.29, 5.753, 9.311], [1.288, 6.481, 9.577], [2.47, 7.703, 1.984], [1.896, 3.977, 5.1], [4.242, 4.605, 10.527], [5.769, 7.176, 1.43], [9.52, 0.257, 9.812], [0.574, 9.288, 7.161], [7.678, 6.92, 3.882], [7.127, 9.033, 10.419], [8.393, 0.053, 4.784], [9.163, 9.7, 2.124], [4.963, 2.203, 3.942], [2.597, 7.08, 5.896], [6.811, 1.095, 1.394], [2.309, 4.699, 2.145], [10.022, 6.778, 1.105], [3.998, 7.904, 8.905], [9.725, 3.655, 9.754], [8.392, 8.852, 7.077], [4.427, 3.67, 7.132], [10.17, 5.436, 6.917], [5.372, 0.006, 6.955], [1.348, 10.349, 3.76], [7.605, 4.072, 1.41], [9.826, 4.101, 4.063], [4.368, 10.433, 10.603], [10.319, 1.61, 6.723], [1.098, 9.608, 10.665], [10.74, 1.826, 1.895]], "O": [[8.396, 4.403, 8.116], [3.597, 3.778, 3.544], [10.649, 10.832, 0.744], [9.785, 10.455, 6.432], [8.212, 2.475, 0.008], [6.095, 2.124, 7.478], [9.18, 3.058, 2.434], [5.706, 5.254, 7.747], [6.374, 2.752, 2.481], [6.055, 7.172, 10.241], [1.256, 6.092, 0.993], [5.559, 9.367, 1.042], [3.382, 0.196, 7.488], [10.844, 7.861, 10.352], [6.233, 6.32, 5.332], [0.217, 4.939, 8.728], [8.24, 7.989, 1.249], [0.332, 2.69, 10.847], [6.989, 9.991, 6.103], [3.163, 2.403, 5.945], [8.627, 5.144, 5.415], [2.948, 6.504, 3.698], [1.799, 1.261, 2.528], [5.286, 9.597, 8.911], [10.048, 7.614, 6.792], [5.682, 3.669, 5.277], [8.826, 5.318, 0.001], [0.774, 5.94, 5.418], [6.641, 5.562, 2.591], [0.478, 10.45, 8.894], [3.282, 6.022, 9.38], [5.656, 1.149, 10.528], [1.333, 0.521, 5.651], [5.739, 7.89, 3.374], [4.857, 0.354, 4.855], [1.985, 7.854, 7.909], [10.878, 3.498, 5.936], [2.64, 0.676, 0.076], [6.256, 4.226, 10.431], [2.954, 8.696, 10.766], [8.852, 8.628, 4.243], [0.387, 8.479, 2.49], [10.185, 0.216, 3.403], [8.456, 9.555, 8.986], [3.024, 3.072, 0.877], [8.622, 2.051, 5.435], [9.258, 1.872, 8.545], [3.389, 5.148, 6.028], [9.615, 6.112, 3.103], [3.695, 3.214, 9.043], [0.844, 3.739, 3.261], [8.107, 10.667, 0.469], [1.348, 1.885, 7.768], [7.224, 10.703, 3.054], [1.366, 8.733, 5.239], [4.028, 5.901, 1.32], [3.063, 9.493, 2.855], [4.57, 7.605, 6.87], [4.391, 0.978, 2.118], [7.163, 7.247, 7.661]], "Si": [[5.881, 6.63, 6.857], [3.014, 1.525, 1.491], [2.386, 1.178, 6.696]]}}, "structure_relaxed_by_dft": {"cubic_cell_side_angstrom": 10.876, "positions_angstrom": {"In": [[6.768, 2.383, 9.366], [4.822, 5.432, 3.997], [10.672, 7.517, 4.385], [1.97, 2.318, 9.659], [5.135, 9.842, 3.275], [7.462, 3.562, 6.292], [7.29, 5.754, 9.295], [1.283, 6.479, 9.562], [2.491, 7.678, 1.973], [1.896, 3.971, 5.095], [4.243, 4.608, 10.533], [5.815, 7.175, 1.426], [9.493, 0.282, 9.801], [0.581, 9.283, 7.158], [7.683, 6.88, 3.904], [7.097, 9.035, 10.374], [8.381, 0.066, 4.774], [9.14, 9.669, 2.122], [4.946, 2.2, 3.945], [2.594, 7.07, 5.886], [6.789, 1.076, 1.399], [2.287, 4.677, 2.138], [10.005, 6.762, 1.099], [4.003, 7.879, 8.9], [9.713, 3.646, 9.724], [8.388, 8.844, 7.051], [4.421, 3.668, 7.123], [10.157, 5.439, 6.911], [5.361, 0.002, 6.948], [1.344, 10.331, 3.755], [7.592, 4.054, 1.401], [9.803, 4.083, 4.06], [4.342, 10.408, 10.592], [10.308, 1.616, 6.703], [1.082, 9.598, 10.662], [10.722, 1.825, 1.901]], "O": [[8.397, 4.415, 8.089], [3.578, 3.773, 3.54], [10.625, 10.827, 0.752], [9.775, 10.447, 6.411], [8.205, 2.453, 10.869], [6.083, 2.12, 7.458], [9.152, 3.046, 2.427], [5.704, 5.248, 7.747], [6.337, 2.751, 2.462], [6.031, 7.161, 10.21], [1.256, 6.075, 0.981], [5.544, 9.349, 1.046], [3.374, 0.189, 7.49], [10.807, 7.852, 10.331], [6.22, 6.294, 5.327], [0.238, 4.92, 8.714], [8.197, 7.954, 1.236], [0.335, 2.7, 10.84], [6.982, 9.994, 6.096], [3.174, 2.392, 5.926], [8.612, 5.161, 5.397], [2.93, 6.501, 3.712], [1.797, 1.247, 2.528], [5.278, 9.582, 8.897], [10.041, 7.604, 6.791], [5.672, 3.673, 5.261], [8.818, 5.305, 10.869], [0.772, 5.931, 5.403], [6.645, 5.544, 2.586], [0.478, 10.447, 8.886], [3.277, 6.008, 9.388], [5.645, 1.124, 10.507], [1.333, 0.525, 5.639], [5.733, 7.861, 3.384], [4.837, 0.342, 4.855], [1.991, 7.844, 7.903], [10.862, 3.502, 5.93], [2.624, 0.678, 0.072], [6.255, 4.227, 10.419], [2.936, 8.672, 10.761], [8.842, 8.606, 4.234], [0.382, 8.46, 2.459], [10.167, 0.213, 3.407], [8.436, 9.565, 8.955], [3.024, 3.065, 0.879], [8.612, 2.072, 5.403], [9.248, 1.88, 8.511], [3.371, 5.14, 6.047], [9.61, 6.091, 3.088], [3.718, 3.202, 9.044], [0.83, 3.704, 3.249], [8.093, 10.636, 0.473], [1.355, 1.906, 7.75], [7.205, 10.676, 3.058], [1.364, 8.727, 5.233], [4.038, 5.911, 1.352], [3.058, 9.469, 2.854], [4.566, 7.602, 6.86], [4.387, 0.959, 2.113], [7.16, 7.243, 7.649]], "Si": [[5.876, 6.622, 6.85], [3.009, 1.514, 1.488], [2.387, 1.178, 6.687]]}}, "run_times": ["melt and quench on the learned potential PET-MAD-S 1.6, 2 runs (99 atoms): 2,994 to 3,432 s each on 16 vCPUs (AMD EPYC).", "melt and quench on the learned potential PET-MAD-S 1.6 (99 atoms): 9,247 s on 4 vCPUs (AMD EPYC).", "r²SCAN response to a field in our DFT code, 4 runs (99 to 102 atoms): 25 to 28 s each on one H100."]}